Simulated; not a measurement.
{"material": "amorphous SiO₂/largely crystalline HfO₂ with an oxide layer of 75% Ga and 25% Te", "family": "dipole layers between amorphous silica and largely crystalline hafnia", "design": {"dopant": "Te", "codopant": "Ga", "share": 75}, "added_cations_1e14_per_cm2": {"Ga": 5.44, "Te": 1.81}, "method": "Learned potentials made this structure. NEP89 quenched the two films, and PET-MAD relaxed them, and then, with every mass set to 25 u, melted the middle of the stack at 5000 K, held it at 3200 K for 4.5 ps, cooled it to 1400 K in 9 ps and then to 100 K, and relaxed it. r²SCAN at 500 eV (PAW, Γ point, dipole correction) then relaxed it for up to 12 steps, towards 0.12 eV/Å. Atoms tagged 0 stayed where the potentials put them, and those tagged 2 moved as one body. The undoped stacks' and crystalline oxides' values were calculated beforehand in the DFT code, with the same PAW files. A threshold shift is the vacuum step of a blank, which is the same stack with a layer of HfO₂, less this stack's.", "check_against_measurements": "This method missed its check: for six elements, differences between mean shifts were 0.32 V off, where 0.25 was allowed and predicting no change gives 0.44. That supports a large change's direction, and not its size. The other quantities are unchecked. No measured shift was compared for Ga. No measured shift was compared for Te.", "limits": "There is no silicon channel, gate metal or fixed charge, and the layer was put at the interface by hand. The potentials have no explicit long-range electrostatics. PET-MAD's energies favour large dipoles more than r²SCAN's do, so it probably exaggerates differences between layers. The slab's free faces can set its gap. The melt's height is fixed by an assumed volume for each oxide, which the added thickness mostly repeats.", "note": "This is one small glass. Its step scatters from glass to glass by 0.6 to 1.2 V, depending on the layer, so only the mean of many is a prediction. A state's shares are as the DFT code divides it among the atoms, and another division would give other shares.", "zero_of_the_shifts": "The blank only adds HfO₂ to HfO₂, which should shift nothing, yet its vacuum step lies 0.26 ± 0.05 V from that of the stack with no layer, for an unknown cause. So the zero of these shifts is unsure by about that much, and those from the blank were mostly more negative than the measured ones. This layer's mean shift is negative from the blank and positive from the stack with no layer, so the calculation doesn't show which way it moves a threshold.", "threshold_shift_of_all_cells_V": {"mean": -0.071, "standard_error": 0.067, "cells": 128, "mean_from_the_stack_with_no_layer": 0.193}, "r2SCAN": {"vacuum_step_hafnia_less_silica_eV": -1.461, "slab_gap_eV": 4.133, "highest_filled_state_shares": {"O": 0.94, "Si": 0.0, "Hf": 0.05, "Ga": 0.01, "Te": 0.0}, "lowest_empty_state_shares": {"O": 0.44, "Si": 0.01, "Hf": 0.41, "Ga": 0.1, "Te": 0.05}, "threshold_shift_V": -0.165, "largest_force_left_eV_per_angstrom": 0.059, "dopants": {"Ga": {"effective_coordination_number": 4.32, "oxygen_bond_angstrom": 1.883, "share_of_its_oxygens_on_Si": 0.36, "share_of_its_oxygens_on_Hf": 0.55}, "Te": {"effective_coordination_number": 3.03, "oxygen_bond_angstrom": 1.901, "share_of_its_oxygens_on_Si": 0.17, "share_of_its_oxygens_on_Hf": 0.5}}, "Si_O_Si_bridges": 43, "oxygens_on_one_Si": 10, "O_O_bonds": 0}, "structure_from_the_learned_potentials": {"cell_angstrom": [10.5, 10.5, 29.0], "elements": "O Si O O O O O O O O O O O Si Si Si O O Si Si O O O O Si Si O Si Si O Si O Si O O O O Si O Si Si O O O Si O O O O O Si O O O O O O O Si O Si O Si O O Si Si Si Si O O O O Hf O O O Hf O O O Hf O O Hf O O Hf Hf O O Hf O O O O Hf O O O O Hf Hf O Hf O Hf Hf O Hf O O O Hf O O Hf O O Hf O O O Hf Hf O Hf O O O O Hf Hf O O Hf O O O O O Hf O O O O O O O Ga O Te Ga O O Ga Ga O Ga O Te O Ga O O", "tags": "100110001110111100110010000011100110110001111101011010011110000111001100121121222111221122211111122121222221211212221121221121112212211221112221111111111111111111111", "positions_angstrom": [[5.069, 5.113, 15.108], [8.002, 7.991, 6.055], [7.133, 3.147, 7.426], [7.763, 6.669, 9.536], [2.819, 5.908, 11.173], [8.863, 3.274, 5.518], [6.727, 7.056, 5.668], [1.797, 2.548, 8.505], [8.615, 0.234, 10.953], [5.022, 10.195, 14.089], [3.748, 1.424, 12.245], [3.029, 1.208, 6.591], [3.989, 5.592, 18.044], [7.07, 0.789, 10.955], [0.344, 3.553, 11.816], [1.464, 6.214, 12.016], [7.755, 9.486, 5.393], [6.931, 1.698, 5.169], [3.407, 3.028, 11.965], [2.061, 9.159, 11.594], [6.109, 5.636, 7.801], [7.339, 0.576, 7.529], [0.111, 2.723, 10.454], [2.779, 5.827, 8.406], [5.842, 5.8, 6.214], [6.678, 1.872, 8.296], [9.803, 2.257, 7.974], [6.895, 0.259, 5.97], [4.703, 9.325, 9.649], [0.332, 5.157, 11.508], [3.614, 0.379, 13.503], [10.271, 7.116, 8.186], [10.006, 3.238, 6.655], [0.224, 0.363, 9.203], [7.046, 4.052, 13.669], [5.298, 10.439, 5.973], [4.422, 3.838, 12.918], [5.518, 3.85, 14.148], [10.113, 4.796, 7.101], [2.876, 5.554, 6.807], [8.895, 7.682, 8.844], [7.068, 1.98, 9.832], [9.729, 3.048, 12.834], [5.845, 10.253, 10.45], [9.988, 10.084, 10.42], [5.726, 2.184, 18.221], [8.03, 8.326, 7.639], [3.495, 3.599, 10.41], [1.516, 6.285, 6.222], [3.307, 9.192, 10.519], [0.831, 6.042, 15.135], [4.183, 9.732, 8.138], [6.924, 1.428, 12.409], [0.881, 2.665, 6.006], [4.234, 6.1, 6.083], [9.489, 8.624, 9.988], [1.492, 6.139, 13.628], [1.266, 7.763, 11.635], [3.534, 5.198, 9.906], [3.01, 3.944, 6.613], [10.464, 6.344, 6.762], [6.355, 4.455, 5.398], [4.367, 0.51, 7.176], [2.721, 1.051, 14.688], [2.771, 9.57, 12.996], [6.161, 6.475, 9.196], [2.219, 2.569, 6.925], [7.271, 3.165, 5.813], [0.401, 1.965, 9.088], [5.464, 7.932, 9.345], [9.401, 7.14, 5.756], [5.075, 1.674, 8.079], [7.44, 7.136, 20.143], [9.195, 10.042, 23.403], [9.278, 2.098, 18.29], [0.408, 2.003, 20.224], [5.695, 8.578, 22.01], [9.163, 6.282, 19.419], [2.195, 0.801, 21.823], [2.196, 3.326, 22.012], [7.446, 0.835, 23.779], [7.516, 9.05, 17.502], [2.14, 7.843, 18.087], [7.347, 10.069, 19.349], [7.444, 7.46, 22.3], [3.943, 6.086, 23.771], [5.722, 4.408, 19.451], [3.908, 3.517, 18.729], [2.196, 10.043, 23.405], [3.946, 8.894, 23.831], [9.193, 0.796, 21.82], [5.677, 0.756, 19.748], [9.84, 5.342, 15.083], [10.32, 5.202, 17.838], [3.948, 10.084, 19.478], [9.137, 7.848, 17.924], [7.443, 3.53, 18.713], [3.945, 0.836, 23.775], [2.195, 8.576, 22.012], [7.055, 0.462, 16.67], [5.696, 6.052, 21.818], [2.256, 6.42, 19.508], [3.945, 2.211, 22.304], [9.195, 3.321, 22.015], [5.695, 4.795, 23.4], [7.442, 3.646, 23.83], [3.944, 7.462, 22.302], [0.372, 3.444, 18.698], [7.444, 8.894, 23.826], [3.76, 9.025, 17.657], [3.993, 2.067, 20.202], [0.446, 3.643, 23.83], [7.409, 2.0, 20.195], [5.696, 10.044, 23.403], [9.197, 8.573, 22.012], [0.442, 6.084, 23.78], [9.221, 0.562, 19.653], [3.991, 7.186, 20.17], [9.198, 6.045, 21.819], [2.056, 0.573, 19.66], [2.189, 6.05, 21.821], [3.946, 3.645, 23.829], [2.099, 2.142, 18.362], [0.394, 8.913, 17.125], [0.445, 7.456, 22.305], [6.867, 8.45, 15.597], [5.709, 6.442, 19.37], [0.388, 9.967, 19.65], [0.446, 8.892, 23.831], [7.444, 6.087, 23.771], [9.104, 4.237, 19.687], [2.195, 4.794, 23.403], [7.444, 2.208, 22.305], [0.437, 7.016, 20.116], [0.761, 2.059, 16.066], [0.446, 2.208, 22.304], [5.695, 3.328, 22.009], [4.032, 8.124, 15.81], [7.604, 5.576, 17.981], [1.909, 5.172, 15.97], [5.698, 0.802, 21.823], [9.195, 4.793, 23.403], [0.443, 0.833, 23.775], [2.076, 4.423, 19.38], [5.126, 5.545, 10.044], [7.944, 3.352, 16.696], [9.284, 10.281, 17.496], [0.741, 10.135, 11.48], [8.927, 1.488, 14.755], [8.874, 5.01, 16.556], [4.218, 0.369, 16.837], [5.354, 8.32, 14.508], [8.647, 1.455, 16.587], [0.273, 9.965, 15.332], [0.64, 7.49, 15.818], [3.656, 5.006, 16.217], [8.035, 2.568, 13.334], [1.834, 3.19, 12.412], [2.566, 1.45, 16.569], [3.705, 3.152, 16.777], [0.393, 1.1, 14.441], [5.677, 8.182, 18.132], [5.569, 1.517, 16.395], [5.473, 2.389, 14.861], [1.971, 10.254, 17.55]]}, "structure_after_r2SCAN": {"cell_angstrom": [10.5, 10.5, 29.0], "elements": "O Si O O O O O O O O O O O Si Si Si O O Si Si O O O O Si Si O Si Si O Si O Si O O O O Si O Si Si O O O Si O O O O O Si O O O O O O O Si O Si O Si O O Si Si Si Si O O O O Hf O O O Hf O O O Hf O O Hf O O Hf Hf O O Hf O O O O Hf O O O O Hf Hf O Hf O Hf Hf O Hf O O O Hf O O Hf O O Hf O O O Hf Hf O Hf O O O O Hf Hf O O Hf O O O O O Hf O O O O O O O Ga O Te Ga O O Ga Ga O Ga O Te O Ga O O", "tags": "100110001110111100110010000011100110110001111101011010011110000111001100121121222111221122211111122121222221211212221121221121112212211221112221111111111111111111111", "positions_angstrom": [[4.867, 5.279, 14.972], [8.002, 7.991, 6.055], [7.133, 3.147, 7.426], [7.761, 6.665, 9.531], [2.797, 5.97, 11.153], [8.863, 3.274, 5.518], [6.727, 7.056, 5.668], [1.797, 2.548, 8.505], [8.581, 0.26, 10.991], [4.886, 10.363, 14.007], [3.582, 1.525, 12.14], [3.029, 1.208, 6.591], [3.725, 5.752, 17.846], [7.039, 0.828, 10.95], [0.232, 3.676, 11.702], [1.37, 6.291, 11.862], [7.755, 9.486, 5.393], [6.931, 1.698, 5.169], [3.258, 3.129, 11.888], [2.022, 9.224, 11.52], [6.109, 5.636, 7.801], [7.339, 0.576, 7.529], [0.074, 2.7, 10.434], [2.779, 5.827, 8.406], [5.842, 5.8, 6.214], [6.678, 1.872, 8.296], [9.803, 2.257, 7.974], [6.895, 0.259, 5.97], [4.706, 9.342, 9.642], [0.272, 5.249, 11.257], [3.47, 0.494, 13.405], [10.271, 7.116, 8.186], [10.006, 3.238, 6.655], [0.189, 0.355, 9.186], [6.872, 4.225, 13.567], [5.298, 10.439, 5.973], [4.271, 3.98, 12.796], [5.341, 4.014, 14.031], [10.113, 4.796, 7.101], [2.876, 5.554, 6.807], [8.895, 7.682, 8.844], [7.081, 2.004, 9.82], [9.556, 3.297, 12.701], [5.832, 10.282, 10.442], [9.941, 10.111, 10.417], [5.482, 2.328, 18.022], [8.03, 8.326, 7.639], [3.385, 3.656, 10.333], [1.516, 6.285, 6.222], [3.298, 9.253, 10.487], [0.574, 6.179, 14.963], [4.183, 9.732, 8.138], [6.832, 1.519, 12.368], [0.881, 2.665, 6.006], [4.234, 6.1, 6.083], [9.442, 8.651, 9.986], [1.253, 6.244, 13.465], [1.228, 7.836, 11.449], [3.505, 5.249, 9.884], [3.01, 3.944, 6.613], [10.464, 6.344, 6.762], [6.355, 4.455, 5.398], [4.367, 0.51, 7.176], [2.519, 1.162, 14.539], [2.721, 9.611, 12.933], [6.157, 6.479, 9.196], [2.219, 2.569, 6.925], [7.271, 3.165, 5.813], [0.401, 1.953, 9.074], [5.467, 7.944, 9.366], [9.401, 7.14, 5.756], [5.075, 1.674, 8.079], [7.189, 7.274, 19.935], [8.942, 10.164, 23.19], [9.022, 2.238, 18.077], [0.15, 2.144, 20.005], [5.442, 8.701, 21.797], [8.912, 6.421, 19.216], [1.942, 0.924, 21.61], [1.943, 3.449, 21.798], [7.193, 0.958, 23.566], [7.277, 9.179, 17.303], [1.886, 8.004, 17.893], [7.092, 10.217, 19.147], [7.191, 7.582, 22.086], [3.69, 6.209, 23.558], [5.466, 4.554, 19.246], [3.656, 3.671, 18.529], [1.942, 10.166, 23.191], [3.693, 9.016, 23.618], [8.94, 0.918, 21.607], [5.42, 0.889, 19.538], [9.581, 5.498, 14.899], [10.04, 5.331, 17.615], [3.697, 10.22, 19.299], [8.902, 7.993, 17.726], [7.185, 3.675, 18.513], [3.692, 0.958, 23.561], [1.942, 8.699, 21.799], [6.822, 0.584, 16.476], [5.443, 6.175, 21.605], [2.006, 6.563, 19.299], [3.692, 2.334, 22.091], [8.942, 3.444, 21.802], [5.442, 4.918, 23.187], [7.189, 3.768, 23.616], [3.691, 7.585, 22.088], [0.12, 3.579, 18.469], [7.191, 9.016, 23.613], [3.524, 9.156, 17.468], [3.741, 2.213, 19.993], [0.193, 3.765, 23.616], [7.16, 2.142, 19.986], [5.443, 10.167, 23.19], [8.944, 8.695, 21.798], [0.189, 6.206, 23.566], [8.968, 0.703, 19.444], [3.74, 7.326, 19.958], [8.946, 6.168, 21.606], [1.811, 0.711, 19.458], [1.936, 6.173, 21.608], [3.693, 3.768, 23.616], [1.861, 2.284, 18.171], [0.158, 9.061, 16.929], [0.192, 7.579, 22.092], [6.639, 8.568, 15.414], [5.461, 6.584, 19.154], [0.14, 10.113, 19.438], [0.193, 9.015, 23.618], [7.192, 6.209, 23.558], [8.847, 4.379, 19.481], [1.942, 4.917, 23.19], [7.191, 2.331, 22.092], [0.184, 7.149, 19.906], [0.569, 2.236, 15.877], [0.192, 2.33, 22.09], [5.442, 3.45, 21.796], [3.814, 8.289, 15.616], [7.332, 5.735, 17.774], [1.655, 5.318, 15.807], [5.445, 0.924, 21.609], [8.942, 4.916, 23.19], [0.19, 0.956, 23.562], [1.806, 4.573, 19.158], [5.104, 5.561, 10.04], [7.675, 3.502, 16.498], [9.041, 10.42, 17.301], [0.699, 10.199, 11.47], [8.749, 1.677, 14.594], [8.584, 5.163, 16.347], [4.0, 0.506, 16.696], [5.139, 8.461, 14.325], [8.392, 1.596, 16.397], [0.049, 10.135, 15.139], [0.4, 7.638, 15.622], [3.405, 5.156, 16.022], [7.88, 2.768, 13.208], [1.702, 3.343, 12.366], [2.348, 1.594, 16.399], [3.456, 3.304, 16.583], [0.189, 1.265, 14.28], [5.434, 8.336, 17.938], [5.343, 1.644, 16.222], [5.257, 2.544, 14.71], [1.737, 10.403, 17.349]]}, "run_times": ["melt and quench of 2 cells with the learned potential PET-MAD, 64 runs (165 atoms): 2,039 to 6,008 s each on 4 vCPUs (AMD EPYC, Intel Xeon).", "r²SCAN relaxation, 128 runs (165 atoms): 120 to 684 s each on 16 vCPUs (AMD EPYC, Intel Xeon).", "HSE06 single point, 4 runs (165 atoms): 611 to 783 s each on 16 vCPUs (AMD EPYC)."]}